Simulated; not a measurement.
{"formula": "Sr2Cu4Ga3Sn", "space_group": "P-4m2", "property": "relaxed structure and formation energy", "method": {"name": "r²SCAN", "program": "dft", "known_error": "On alloys and other crystals with few anions or none in our tests, it missed measured formation enthalpies by 0.05 eV per atom and volumes by 1.5% on average. Its competing phases and elements may have used any of our builds. Put on one zero, their energies agreed within 0.13 meV per atom in nine of ten, but about one magnetic run in fifty ended in another state."}, "notes": ["A learned potential took the relaxation's first steps, and DFT finished it. No distortion of lower symmetry was looked for, except any that an order of spins or orbitals brings, so the crystal may be unstable against one.", "The values with spin–orbit coupling rest on a further run, with no atom moved. All the others leave it out.", "The hull is built from a list of measured and predicted phases of these elements, in the same method. Most of those were relaxed by a learned potential and then loosely by DFT, which in a few left the potential's cell as it was.", "In our tests the cohesive energies of 22 transition metals missed by 0.4 eV per atom on average, and a compound carries its elements' errors in proportion.", "The states at the Fermi level are averaged over about 0.1 eV.", "A label such as Cu1 counts that element's sites, in the structure's order.", "The formation energy is relative to fcc Sr (ferromagnetic in r²SCAN, unlike the real metal; the moments lower that metal by about 8 meV per Sr atom), fcc Cu, α-Ga and grey Sn.", "Our list of phases has no other structure of this formula, so none was compared.", "r²SCAN puts grey tin, the reference for Sn, about 0.1 eV per atom too far below white tin, the metal (against the real difference in Mehl et al., arXiv:2010.07168). So a metal's formation energy can be about 0.1 eV too high for each Sn atom, as our fit to measured intermetallics also finds, with a wide scatter. That changes its energy above the hull only where elemental Sn is a competing phase."], "structure": {"cell": {"a": 4.346, "c": 10.336}, "sites": [["Sr", "2g", 0, 0.5, 0.2402], ["Cu", "1a", 0, 0, 0], ["Cu", "1b", 0.5, 0.5, 0], ["Cu", "2g", 0, 0.5, 0.6432], ["Ga", "1c", 0.5, 0.5, 0.5], ["Ga", "2g", 0, 0.5, 0.8876], ["Sn", "1d", 0, 0, 0.5]], "relaxed_in": "r²SCAN", "before_relaxation": {"source": "a calculated one from the Alexandria database", "space_group": "P-4m2", "cell": {"a": 4.361, "c": 10.579}, "sites": [["Sr", "2g", 0, 0.5, 0.2392], ["Cu", "1a", 0, 0, 0], ["Cu", "1b", 0.5, 0.5, 0], ["Cu", "2g", 0, 0.5, 0.6443], ["Ga", "1c", 0.5, 0.5, 0.5], ["Ga", "2g", 0, 0.5, 0.8841], ["Sn", "1d", 0, 0, 0.5]]}}, "values": {"formation_energy_eV_per_atom": -0.315, "energy_above_hull_meV_per_atom": 80, "cohesive_energy_eV_per_atom": 3.41, "band_gap_eV": 0.0, "states_at_fermi_level_per_eV_per_atom": 0.42, "unenhanced_sommerfeld_coefficient_mJ_per_K2_per_mol_of_atoms": 0.99, "density_g_per_cm3": 6.44, "volume_Å3_per_atom": 19.52, "magnetic_order": "none", "formation_energy_with_spin_orbit_eV_per_atom": -0.315, "band_gap_with_spin_orbit_eV": 0.0, "states_at_fermi_level_with_spin_orbit_per_eV_per_atom": 0.42, "dimensions_of_bonding": 3, "is_polar": false, "nearest_neighbours_Å": {"Cu–Ga": 2.46, "Cu–Sn": 2.63, "Sr–Cu": 3.3}, "neighbours": {"Sr": "8 Cu at 3.30 Å, 6 Ga (4 at 3.34 and 2 at 3.45 Å) and 2 Sn at 3.45 Å", "Cu1 and Cu2": "4 Ga at 2.46 Å, 4 Cu at 3.07 Å and 4 Sr at 3.30 Å", "Cu3": "3 Ga (1 at 2.53 and 2 at 2.63 Å), 2 Sn at 2.63 Å and 4 Sr at 3.30 Å", "Ga1": "4 Cu at 2.63 Å, 4 Sn at 3.07 Å and 4 Sr at 3.45 Å [distorted cuboctahedron]", "Ga2": "5 Cu (4 at 2.46 and 1 at 2.53 Å) and 4 Sr at 3.34 Å", "Sn": "4 Cu at 2.63 Å, 4 Ga at 3.07 Å and 4 Sr at 3.45 Å [distorted cuboctahedron]"}, "shortest_distances_of_other_pairs_Å": {"Ga–Ga": 3.85}, "lowest_mixture_of_other_formulas": [{"formula": "SrCu9Ga4", "space_group": "I4/mcm", "share_of_atoms": 0.622, "formation_energy_eV_per_atom": -0.21, "structure_is_from": "Alexandria"}, {"formula": "Sr3Ga2Sn2", "space_group": "Immm", "share_of_atoms": 0.311, "formation_energy_eV_per_atom": -0.716, "structure_is_by_analogy": true}, {"formula": "Sr2Ga3Sn", "space_group": "Fmmm", "share_of_atoms": 0.067, "formation_energy_eV_per_atom": -0.629, "structure_is_from": "Alexandria"}], "energy_above_that_mixture_meV_per_atom": 80}, "notes_on_the_results": {"notes": ["No lower state came from starting with parallel spins."]}, "run_times": {"relaxation_and_ground_state": ["The learned potential PET-MAD, first guess at the structure, which DFT may not use (10 atoms): 11 s on 4 vCPUs (AMD EPYC).", "r²SCAN single point, 5 runs (10 atoms): from 11 s (192 k-points, light settings) to 31 s (192 k-points, spin-polarised, light settings) on 4 vCPUs (AMD EPYC), summing to 1.9 min.", "r²SCAN relaxation (10 atoms, 196 k-points, 6 steps): 29 s on 4 vCPUs (AMD EPYC).", "r²SCAN relaxation (10 atoms, 432 k-points, 5 steps): 17 s on 16 vCPUs (AMD EPYC).", "r²SCAN single point with band energies (10 atoms, 256 k-points, bands at 115 k-points): 15 s on 16 vCPUs (AMD EPYC).", "r²SCAN single point with density of states (10 atoms, 147 k-points, 1,176-point k-mesh for the density of states): 16 s on 16 vCPUs (AMD EPYC).", "r²SCAN+SOC single point with density of states (10 atoms, 147 k-points, 1,176-point k-mesh for the density of states): 48 s on 16 vCPUs (AMD EPYC).", "Together these used 36 vCPU-minutes."]}}